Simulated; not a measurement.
{"material": "amorphous SiO₂/largely crystalline HfO₂ with an oxide layer of 75% Sr and 25% La", "family": "dipole layers between amorphous silica and largely crystalline hafnia", "design": {"dopant": "La", "codopant": "Sr", "share": 75}, "added_cations_1e14_per_cm2": {"La": 1.81, "Sr": 5.44}, "method": "Learned potentials made this structure. NEP89 quenched the two films, and PET-MAD relaxed them, and then, with every mass set to 25 u, melted the middle of the stack at 5000 K, held it at 3200 K for 4.5 ps, cooled it to 1400 K in 9 ps and then to 100 K, and relaxed it. r²SCAN at 500 eV (PAW, Γ point, dipole correction) then relaxed it for up to 12 steps, towards 0.12 eV/Å. Atoms tagged 0 stayed where the potentials put them, and those tagged 2 moved as one body. The undoped stacks' and crystalline oxides' values were calculated beforehand in the DFT code, with the same PAW files. A threshold shift is the vacuum step of a blank, which is the same stack with a layer of HfO₂, less this stack's.", "check_against_measurements": "This method missed its check: for six elements, differences between mean shifts were 0.32 V off, where 0.25 was allowed and predicting no change gives 0.44. That supports a large change's direction, and not its size. The other quantities are unchecked. Measured with Sr alone, in other stacks: the most negative of five caps of unknown dose (Kirsch et al., Applied Physics Letters, 2008), whose shifts were 0.25 to 0.6 V in size (Sivasubramani et al., VLSI Symposium 2007).", "limits": "There is no silicon channel, gate metal or fixed charge, and the layer was put at the interface by hand. The potentials have no explicit long-range electrostatics. PET-MAD's energies favour large dipoles more than r²SCAN's do, so it probably exaggerates differences between layers. The slab's free faces can set its gap. The melt's height is fixed by an assumed volume for each oxide, which the added thickness mostly repeats.", "note": "This is one small glass. Its step scatters from glass to glass by 0.6 to 1.2 V, depending on the layer, so only the mean of many is a prediction. A state's shares are as the DFT code divides it among the atoms, and another division would give other shares.", "zero_of_the_shifts": "The blank only adds HfO₂ to HfO₂, which should shift nothing, yet its vacuum step lies 0.26 ± 0.05 V from that of the stack with no layer, for an unknown cause. So the zero of these shifts is unsure by about that much, and those from the blank were mostly more negative than the measured ones.", "threshold_shift_of_all_cells_V": {"mean": -1.017, "standard_error": 0.077, "cells": 128, "mean_from_the_stack_with_no_layer": -0.752}, "r2SCAN": {"vacuum_step_hafnia_less_silica_eV": -0.476, "slab_gap_eV": 3.93, "highest_filled_state_shares": {"Si": 0.02, "O": 0.96, "Hf": 0.0, "Sr": 0.01, "La": 0.01}, "lowest_empty_state_shares": {"Si": 0.16, "O": 0.64, "Hf": 0.02, "Sr": 0.08, "La": 0.09}, "threshold_shift_V": -1.356, "largest_force_left_eV_per_angstrom": 0.107, "dopants": {"La": {"effective_coordination_number": 5.15, "oxygen_bond_angstrom": 2.425, "share_of_its_oxygens_on_Si": 0.91, "share_of_its_oxygens_on_Hf": 0.0}, "Sr": {"effective_coordination_number": 5.47, "oxygen_bond_angstrom": 2.564, "share_of_its_oxygens_on_Si": 0.66, "share_of_its_oxygens_on_Hf": 0.45}}, "Si_O_Si_bridges": 40, "oxygens_on_one_Si": 16, "O_O_bonds": 0}, "structure_from_the_learned_potentials": {"cell_angstrom": [10.5, 10.5, 29.0], "elements": "Si O O O O Si O Si O O O O O O O O Si O O O O Si Si O Si Si Si Si O O O O O O O O O Si O O O Si Si O O O Si O Si Si Si Si O O Si O O O O O O O Si Si O O Si Si O Si O O Hf O O O Hf O O Hf O Hf Hf Hf O O O Hf Hf Hf O O O O O O O O O O O Hf O Hf Hf O O O Hf Hf O Hf O Hf O O O O O Hf Hf O O O O O Hf O O O O Hf Hf O Hf O O O O O O O Hf Hf O O O O Sr La O Sr Sr Sr Sr O O O Sr La O", "tags": "11111001100110100000000001110111011111111100100110011011011010110000000121211111112121121212121212212222112111111121222221222111221221112222122211111111111111111", "positions_angstrom": [[9.156, 9.478, 14.215], [5.526, 3.323, 10.116], [9.327, 0.612, 14.311], [4.141, 10.245, 10.432], [3.124, 2.02, 10.597], [8.188, 0.898, 6.694], [1.486, 5.811, 5.045], [2.76, 0.478, 10.936], [1.29, 5.74, 12.223], [5.612, 6.841, 7.041], [10.018, 4.666, 8.304], [8.311, 3.344, 9.951], [2.207, 3.254, 16.263], [2.063, 1.444, 7.665], [8.668, 8.986, 10.326], [3.98, 1.221, 5.716], [5.26, 0.381, 6.287], [0.76, 6.857, 7.36], [5.217, 0.581, 7.887], [10.128, 4.132, 5.798], [8.543, 2.496, 7.02], [6.962, 6.324, 7.84], [1.515, 7.2, 5.954], [6.756, 0.891, 5.882], [4.861, 9.972, 8.996], [1.619, 4.817, 10.995], [9.69, 2.609, 10.472], [8.582, 1.812, 13.409], [9.312, 0.175, 5.719], [1.646, 10.429, 9.871], [8.044, 6.266, 16.203], [3.229, 4.443, 11.09], [3.102, 7.544, 6.168], [3.381, 5.188, 14.658], [2.377, 0.094, 12.43], [0.173, 8.904, 14.326], [6.273, 9.468, 9.592], [2.092, 4.789, 15.554], [9.543, 7.27, 12.113], [10.329, 1.637, 9.3], [6.682, 5.445, 9.192], [5.671, 2.567, 13.862], [1.259, 4.335, 5.758], [4.125, 8.691, 8.302], [1.542, 5.72, 9.635], [7.865, 5.227, 6.974], [2.407, 1.551, 6.034], [8.274, 9.394, 12.858], [7.148, 7.573, 15.814], [0.943, 5.465, 8.181], [9.067, 4.085, 7.053], [7.748, 9.153, 9.016], [0.633, 5.074, 14.911], [0.387, 9.993, 7.584], [8.265, 8.156, 11.729], [8.957, 3.09, 14.253], [1.448, 0.438, 5.339], [9.262, 1.856, 11.88], [4.728, 2.902, 12.549], [7.754, 7.709, 8.273], [0.417, 3.652, 10.927], [8.077, 10.421, 8.039], [6.929, 4.24, 10.293], [4.206, 3.135, 11.037], [0.643, 8.482, 5.401], [5.111, 9.277, 5.962], [0.287, 9.986, 5.961], [4.492, 8.036, 6.846], [2.027, 2.975, 5.301], [0.948, 0.635, 8.585], [1.867, 4.512, 7.261], [8.26, 8.764, 15.403], [8.54, 9.796, 22.417], [6.59, 8.008, 17.32], [4.659, 9.789, 23.903], [6.149, 2.737, 19.96], [2.315, 9.793, 18.537], [6.523, 0.543, 17.22], [1.183, 8.067, 18.237], [2.359, 6.203, 18.762], [9.292, 5.043, 18.047], [4.905, 8.097, 19.868], [0.705, 1.035, 23.514], [4.784, 0.405, 16.285], [7.425, 1.047, 22.134], [8.765, 6.297, 20.263], [3.69, 7.996, 18.293], [5.957, 1.042, 23.527], [7.69, 6.298, 18.393], [3.297, 6.28, 22.423], [6.099, 9.791, 19.629], [1.85, 9.782, 23.941], [0.825, 6.372, 20.088], [4.66, 6.284, 23.904], [8.952, 8.083, 18.257], [1.852, 6.28, 23.941], [1.333, 1.272, 18.591], [7.105, 6.296, 23.955], [1.855, 2.781, 23.94], [3.644, 6.338, 20.336], [4.71, 4.54, 21.939], [0.708, 8.033, 23.518], [4.706, 1.037, 21.942], [0.707, 4.532, 23.517], [2.627, 2.858, 18.287], [3.554, 9.823, 20.227], [4.662, 2.792, 23.896], [9.1, 0.653, 18.051], [10.093, 0.945, 19.721], [10.235, 8.089, 19.83], [3.99, 1.201, 18.156], [5.04, 1.17, 19.895], [9.32, 2.794, 20.188], [10.087, 4.652, 19.814], [9.952, 1.047, 21.93], [3.529, 2.677, 20.249], [9.957, 8.041, 21.934], [4.71, 8.032, 21.945], [9.91, 9.796, 23.888], [5.956, 4.542, 23.529], [8.543, 6.296, 22.423], [6.153, 6.538, 19.805], [7.428, 8.044, 22.137], [7.105, 2.793, 23.949], [7.102, 9.794, 23.946], [0.829, 9.782, 20.019], [5.26, 4.556, 19.732], [8.754, 9.807, 20.246], [2.179, 1.032, 22.126], [9.911, 6.29, 23.896], [1.342, 4.219, 18.966], [8.541, 2.797, 22.418], [3.296, 9.783, 22.424], [5.164, 9.458, 15.144], [7.683, 9.788, 18.295], [2.763, 10.129, 16.509], [9.954, 4.544, 21.933], [2.183, 8.031, 22.133], [7.427, 4.549, 22.138], [2.179, 4.532, 22.128], [3.815, 4.598, 18.366], [9.913, 2.792, 23.89], [5.958, 8.04, 23.532], [3.295, 2.784, 22.419], [6.181, 3.905, 14.536], [4.658, 1.716, 14.811], [6.934, 1.574, 13.358], [3.555, 7.707, 13.046], [10.385, 7.023, 16.303], [1.469, 8.035, 12.396], [6.568, 4.67, 18.182], [9.528, 5.045, 13.025], [7.862, 3.582, 16.423], [3.804, 7.584, 15.705], [1.574, 0.967, 14.798], [2.1, 5.968, 16.761], [7.042, 4.73, 11.797], [6.088, 7.098, 14.724], [5.43, 9.376, 12.787], [5.181, 5.729, 13.119], [6.777, 7.582, 11.834]]}, "structure_after_r2SCAN": {"cell_angstrom": [10.5, 10.5, 29.0], "elements": "Si O O O O Si O Si O O O O O O O O Si O O O O Si Si O Si Si Si Si O O O O O O O O O Si O O O Si Si O O O Si O Si Si Si Si O O Si O O O O O O O Si Si O O Si Si O Si O O Hf O O O Hf O O Hf O Hf Hf Hf O O O Hf Hf Hf O O O O O O O O O O O Hf O Hf Hf O O O Hf Hf O Hf O Hf O O O O O Hf Hf O O O O O Hf O O O O Hf Hf O Hf O O O O O O O Hf Hf O O O O Sr La O Sr Sr Sr Sr O O O Sr La O", "tags": "11111001100110100000000001110111011111111100100110011011011010110000000121211111112121121212121212212222112111111121222221222111221221112222122211111111111111111", "positions_angstrom": [[9.334, 9.672, 14.084], [5.648, 3.308, 10.053], [9.525, 0.788, 14.166], [4.154, 10.263, 10.424], [3.258, 2.074, 10.629], [8.188, 0.898, 6.694], [1.486, 5.811, 5.045], [2.81, 0.556, 10.934], [1.43, 5.765, 12.175], [5.612, 6.841, 7.041], [10.018, 4.666, 8.304], [8.382, 3.368, 9.836], [2.43, 3.595, 16.09], [2.063, 1.444, 7.665], [8.759, 9.07, 10.237], [3.98, 1.221, 5.716], [5.26, 0.381, 6.287], [0.76, 6.857, 7.36], [5.217, 0.581, 7.887], [10.128, 4.132, 5.798], [8.543, 2.496, 7.02], [6.962, 6.324, 7.84], [1.515, 7.2, 5.954], [6.756, 0.891, 5.882], [4.861, 9.972, 8.996], [1.719, 4.876, 10.921], [9.774, 2.694, 10.393], [8.74, 2.009, 13.351], [9.312, 0.175, 5.719], [1.689, 10.494, 9.875], [8.269, 6.614, 16.019], [3.328, 4.521, 10.89], [3.102, 7.544, 6.168], [3.578, 5.481, 14.472], [2.408, 0.213, 12.424], [0.313, 9.03, 14.197], [6.278, 9.462, 9.59], [2.301, 5.112, 15.386], [9.752, 7.398, 11.996], [10.349, 1.664, 9.246], [6.691, 5.467, 9.189], [5.86, 2.831, 13.774], [1.259, 4.335, 5.758], [4.125, 8.691, 8.302], [1.562, 5.813, 9.596], [7.865, 5.227, 6.974], [2.407, 1.551, 6.034], [8.43, 9.51, 12.75], [7.328, 7.893, 15.68], [0.943, 5.465, 8.181], [9.067, 4.085, 7.053], [7.755, 9.157, 8.997], [0.822, 5.376, 14.792], [0.387, 9.993, 7.584], [8.454, 8.253, 11.65], [9.164, 3.249, 14.228], [1.448, 0.438, 5.339], [9.367, 2.001, 11.818], [4.877, 3.193, 12.492], [7.754, 7.709, 8.273], [0.541, 3.696, 10.811], [8.077, 10.421, 8.039], [7.027, 4.246, 10.244], [4.321, 3.239, 10.976], [0.643, 8.482, 5.401], [5.111, 9.277, 5.962], [0.287, 9.986, 5.961], [4.492, 8.036, 6.846], [2.027, 2.975, 5.301], [0.948, 0.635, 8.585], [1.867, 4.512, 7.261], [8.4, 9.128, 15.316], [8.906, 10.223, 22.176], [6.787, 8.332, 17.188], [5.025, 10.216, 23.662], [6.484, 3.097, 19.664], [2.607, 10.195, 18.353], [6.768, 0.963, 17.008], [1.464, 8.462, 18.015], [2.662, 6.607, 18.549], [9.57, 5.387, 17.837], [5.244, 8.475, 19.615], [1.071, 1.462, 23.273], [5.001, 0.708, 16.113], [7.791, 1.474, 21.893], [9.098, 6.717, 20.028], [3.971, 8.397, 18.075], [6.323, 1.469, 23.286], [7.967, 6.65, 18.192], [3.663, 6.707, 22.182], [6.427, 10.181, 19.39], [2.216, 10.209, 23.7], [1.139, 6.784, 19.861], [5.026, 6.711, 23.664], [9.217, 8.48, 18.025], [2.218, 6.707, 23.701], [1.606, 1.694, 18.378], [7.471, 6.723, 23.714], [2.221, 3.208, 23.7], [3.967, 6.744, 20.099], [5.076, 4.967, 21.698], [1.074, 8.46, 23.277], [5.072, 1.464, 21.701], [1.073, 4.96, 23.276], [2.93, 3.256, 18.079], [3.89, 10.216, 20.009], [5.028, 3.219, 23.655], [9.349, 1.127, 17.804], [10.385, 1.371, 19.479], [10.533, 8.494, 19.581], [4.222, 1.519, 17.968], [5.371, 1.539, 19.652], [9.615, 3.21, 19.967], [10.409, 5.061, 19.591], [10.318, 1.474, 21.689], [3.904, 3.126, 20.007], [10.323, 8.468, 21.693], [5.076, 8.459, 21.704], [10.276, 10.223, 23.647], [6.322, 4.969, 23.288], [8.909, 6.723, 22.182], [6.465, 6.898, 19.621], [7.794, 8.471, 21.896], [7.471, 3.221, 23.708], [7.468, 10.221, 23.706], [1.126, 10.199, 19.79], [5.539, 4.916, 19.506], [9.073, 10.236, 19.982], [2.545, 1.46, 21.885], [10.277, 6.718, 23.655], [1.66, 4.604, 18.782], [8.907, 3.224, 22.178], [3.662, 10.21, 22.183], [5.402, 9.774, 14.972], [7.99, 10.192, 18.048], [2.98, 10.466, 16.304], [10.32, 4.971, 21.692], [2.549, 8.458, 21.892], [7.793, 4.976, 21.898], [2.545, 4.959, 21.887], [4.113, 4.999, 18.116], [10.279, 3.219, 23.649], [6.324, 8.467, 23.291], [3.661, 3.211, 22.178], [6.414, 4.14, 14.468], [4.795, 2.019, 14.69], [7.09, 1.795, 13.287], [3.777, 7.919, 12.895], [10.61, 7.318, 16.152], [1.665, 8.094, 12.329], [6.841, 5.041, 17.973], [9.626, 5.24, 13.037], [8.102, 3.624, 16.495], [4.007, 7.921, 15.531], [1.714, 1.29, 14.689], [2.343, 6.314, 16.565], [7.21, 4.749, 11.731], [6.27, 7.414, 14.586], [5.668, 9.524, 12.644], [5.423, 5.924, 13.022], [6.988, 7.633, 11.753]]}, "run_times": ["melt and quench of 2 cells with the learned potential PET-MAD, 64 runs (161 atoms): 2,054 to 5,359 s each on 4 vCPUs (AMD EPYC, Intel Xeon).", "r²SCAN relaxation, 128 runs (161 atoms): 134 to 1,491 s each on 16 vCPUs (AMD EPYC, Intel Xeon).", "HSE06 single point, 4 runs (161 atoms): 350 to 534 s each on 16 vCPUs (AMD EPYC)."]}